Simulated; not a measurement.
{"subject": "Segregation of As in place of Si to the (113) twin boundary of TiSi2 (C54)", "series": ["Guests in place of Si at the (113) twin boundary of TiSi2 (C54), in which the guest changes", "As in place of Si at the grain boundaries of TiSi2 (C54), in which the boundary changes"], "method": "Plane-wave PAW r²SCAN, at a cutoff of 390 eV, with no spin–orbit coupling, zero-point energy or entropy. The periodic cell has 144 sites and one guest for every 0.72 nm² of the boundary, 8.3 Å from its images. Its size is fixed, and its second boundary, whose atoms are held, is 14.3 Å away. The learned potential PET-MAD proposed forms at the boundary from 69 starts. r²SCAN relaxed 8 of those forms, mostly the likeliest to be lowest. The perfect crystal, in a cell of 96 sites, was searched likewise. Throughout, the perfect crystal included, the guest replaces one Si atom. It may prefer another sort of site, which isn't compared here. A guest beside a vacancy wasn't tried, and a large one may lie lower there. Relaxations ran to 0.015 eV/Å, looser than the program's default, on 5 k-points with a Gaussian smearing of 0.25 eV. Each energy is a single point on 28 k-points, at a smearing of 0.15 eV, with a search for lower electronic states, extrapolated to no smearing. In those the program solves a few k-points and interpolates to the rest, which isn't its default, and the search's trials take a coarser mesh. The other cells' meshes are about as dense. The other methods are such single points on r²SCAN's lowest structures, scaled to their own volume of TiSi2: PBEsol (330 eV, lengths × 0.996) and RPBE (330 eV, lengths × 1.0114). Neighbours are an element's atoms up to 1.25 times as far as its nearest. A segregation energy is a form's energy less that of the guest's lowest form in the perfect crystal, so a negative one means that the boundary binds it. Whether the guest would dissolve or precipitate isn't tested.", "known_errors": "In our tests on 6 cases in conducting compounds, twice the area moved the lowest segregation energy by 0.03 eV on average (3% of the mean size, and at most 0.05 eV), and the change in the work of separation by 0.02 eV on average (2% of the mean size, and at most 0.03 eV). Harder searches on other potentials found a form over 0.05 eV lower, in the bulk or at the boundary, in 1 of 20 random cases, and on the faces in 1 of 20. The wider cells were of NiAl, RuAl and TiN, the searches were in those, ZrN and TaN, and neither had a silicide or an antisite.", "lab_check": "Too few measurements could be compared to pass or fail our segregation energies in conducting compounds. Against the only one, a loosely measured free energy in NiAl, r²SCAN bound the guest too strongly, by 438% of the measured size.", "clean_boundary": {"method": "r²SCAN", "crystal": "C54", "disorientation_deg": 68.98, "energy_J_m2": 1.369, "excess_volume_A": 0.21, "work_of_separation_J_m2": 2.84, "roomiest_hole_radius_A": 2.13, "roomiest_hole_radius_in_the_bulk_A": 1.74, "repeat_in_coincidence_cells": 1, "found_by": "A search of 7,218 trials on interatomic potentials, ranked by the learned PET-MAD, varied the grains' slide, the boundary's number of atoms and its repeat, at the crystal's composition. r²SCAN relaxed the lowest candidates, and this is the lowest of those that ended soundly, or the simplest that ties with it. Another form lies within 3% of its energy."}, "in_the_perfect_crystal": [{"form": "in place of Si", "r²SCAN": {"site_without_the_guest": {"neighbours": "5 Si at a mean 2.66 Å and 5 Ti at a mean 2.67 Å", "Voronoi_volume_A3": 13.9}, "guest_to_neighbours_A": {"Ti": [2.54, 2.54, 2.72, 2.72, 2.78], "Si": [2.6, 2.6, 2.72, 2.88, 2.88, 3.21, 3.21, 3.22, 3.22]}, "guest_Voronoi_volume_A3": 14.4, "largest_move_of_the_host_A": 0.09, "guest_Bader_charge_e": -0.95}}], "at_the_boundary": [{"form": "in place of Si, 1.0 Å from the plane (the roomiest site)", "such_places_per_nm2": 2.79, "r²SCAN": {"site_without_the_guest": {"neighbours": "7 Si at a mean 2.86 Å and 5 Ti at a mean 2.83 Å", "Voronoi_volume_A3": 15.9}, "guest_to_neighbours_A": {"Si": [2.56, 2.73, 2.8, 2.96, 3.14, 3.19], "Ti": [2.65, 2.67, 2.7, 2.87, 3.16]}, "guest_Voronoi_volume_A3": 16.6, "largest_move_of_the_host_A": 0.16, "guest_Bader_charge_e": -0.83, "segregation_energy_eV": -0.2}}, {"form": "in place of Si, 2.1 Å from the plane", "such_places_per_nm2": 2.79, "r²SCAN": {"site_without_the_guest": {"neighbours": "5 Ti at a mean 2.66 Å and 6 Si at a mean 2.82 Å", "Voronoi_volume_A3": 14.6}, "guest_to_neighbours_A": {"Ti": [2.49, 2.55, 2.65, 2.76, 2.79], "Si": [2.61, 2.62, 2.84, 2.88, 3.23, 3.23, 3.23]}, "guest_Voronoi_volume_A3": 15.1, "largest_move_of_the_host_A": 0.13, "guest_Bader_charge_e": -0.94, "segregation_energy_eV": -0.11}}, {"form": "in place of Si, 1.8 Å from the plane", "such_places_per_nm2": 2.79, "r²SCAN": {"site_without_the_guest": {"neighbours": "6 Si at a mean 2.78 Å and 5 Ti at a mean 2.71 Å", "Voronoi_volume_A3": 15.1}, "guest_to_neighbours_A": {"Ti": [2.55, 2.59, 2.67, 2.8, 2.84], "Si": [2.66, 2.66, 2.82, 2.94, 2.97, 3.14, 3.31]}, "guest_Voronoi_volume_A3": 15.7, "largest_move_of_the_host_A": 0.12, "guest_Bader_charge_e": -0.95, "segregation_energy_eV": -0.11}}, {"form": "in place of Si, 2.8 Å from the plane", "such_places_per_nm2": 2.79, "r²SCAN": {"site_without_the_guest": {"neighbours": "5 Si at a mean 2.67 Å and 5 Ti at a mean 2.67 Å", "Voronoi_volume_A3": 14.1}, "guest_to_neighbours_A": {"Si": [2.51, 2.62, 2.78, 2.89, 2.98], "Ti": [2.53, 2.53, 2.7, 2.75, 2.76]}, "guest_Voronoi_volume_A3": 14.6, "largest_move_of_the_host_A": 0.12, "guest_Bader_charge_e": -1.05, "segregation_energy_eV": 0.0}}, {"form": "in place of Si, 2.7 Å from the plane", "such_places_per_nm2": 2.79, "r²SCAN": {"site_without_the_guest": {"neighbours": "5 Si at a mean 2.64 Å and 5 Ti at a mean 2.69 Å", "Voronoi_volume_A3": 14.1}, "guest_to_neighbours_A": {"Si": [2.48, 2.6, 2.67, 2.95, 2.98], "Ti": [2.57, 2.63, 2.63, 2.76, 2.78]}, "guest_Voronoi_volume_A3": 14.7, "largest_move_of_the_host_A": 0.14, "guest_Bader_charge_e": -0.97, "segregation_energy_eV": 0.01}}, {"form": "in place of Si, 3.5 Å from the plane", "such_places_per_nm2": 2.79, "r²SCAN": {"site_without_the_guest": {"neighbours": "5 Ti at a mean 2.67 Å and 7 Si at a mean 2.78 Å", "Voronoi_volume_A3": 13.9}, "guest_to_neighbours_A": {"Ti": [2.52, 2.53, 2.7, 2.73, 2.78], "Si": [2.61, 2.67, 2.78, 2.84, 2.87, 3.04, 3.14, 3.2, 3.24]}, "guest_Voronoi_volume_A3": 14.4, "largest_move_of_the_host_A": 0.1, "guest_Bader_charge_e": -0.92, "segregation_energy_eV": 0.09}}, {"form": "in place of Si, 0.8 Å from the plane (the tightest site)", "such_places_per_nm2": 2.79, "r²SCAN": {"site_without_the_guest": {"neighbours": "5 Si at a mean 2.67 Å and 5 Ti at a mean 2.57 Å", "Voronoi_volume_A3": 13.5}, "guest_to_neighbours_A": {"Ti": [2.48, 2.56, 2.6, 2.62, 2.62], "Si": [2.53, 2.58, 2.66, 2.98, 3.09]}, "guest_Voronoi_volume_A3": 14.2, "largest_move_of_the_host_A": 0.12, "guest_Bader_charge_e": -1.24, "segregation_energy_eV": 0.09}}], "lowest_form": {"segregation_energy_eV": {"r²SCAN": -0.2, "PBEsol": -0.15, "RPBE": -0.21}, "agreement": "The methods agree on the sign. In r²SCAN, PBEsol and RPBE the boundary binds the guest. They span 0.06 eV, or 29% of the largest."}, "cohesion": {"method": "The cell is parted at a weak cut, though not the weakest, by 13 Å of vacuum, with a dipole correction, and relaxed. The change in the work of separation is the guest's energy on the faces less that in its lowest form at the boundary (Rice and Wang's measure), so a positive one strengthens it and a negative one embrittles it. This is ideal brittle parting, with no plasticity, and it matters only as far as the guest gathers there. r²SCAN relaxed 3 of the potential's forms on the faces.", "lab_check": "Too few measurements could be compared to pass or fail our changes to cohesion in conducting compounds. r²SCAN had the right sign for 0 of 2 guests that mechanical tests find to strengthen NiAl's boundaries, or for 2 of 2 with the guest left where the cut finds it. No other compound was checked.", "doubts": ["Some of these results are doubtful; see the notes after them."], "with_the_guest_in_its_lowest_form_on_or_just_under_either_face": {"form": "in place of Si, in the outermost plane of a face that ends in Si", "r²SCAN": {"site_without_the_guest": {"neighbours": "1 Si at a mean 2.28 Å and 4 Ti at a mean 2.76 Å"}, "guest_to_neighbours_A": {"Si": [2.34], "Ti": [2.56, 2.67, 2.89, 3.06]}, "largest_move_of_the_host_A": 0.05, "guest_Bader_charge_e": -1.16, "change_in_work_function_eV": -0.13, "segregation_energy_eV": -1.23}, "change_in_work_of_separation_eV_per_guest": {"r²SCAN": -1.03, "PBEsol": -0.97, "RPBE": -0.97}, "at_this_coverage": {"r²SCAN": {"J_m2": -0.23, "percent_of_the_clean_work": -8.1}}, "agreement": "The methods agree on the sign. In r²SCAN, PBEsol and RPBE it lowers the work of this parting, which may not be the easiest. They span 0.06 eV, or 6% of the largest."}, "with_the_guest_left_where_that_cut_finds_it": {"form": "in place of Si, 0.5 Å beneath the outermost plane of a face that ends in Si, though open to the vacuum", "r²SCAN": {"site_without_the_guest": {"neighbours": "4 Si at a mean 2.61 Å and 3 Ti at a mean 2.69 Å"}, "guest_to_neighbours_A": {"Si": [2.5, 2.74], "Ti": [2.65, 2.67, 2.83]}, "largest_move_of_the_host_A": 1.18, "guest_Bader_charge_e": -0.76, "change_in_work_function_eV": -0.08, "segregation_energy_eV": -1.21}, "change_in_work_of_separation_eV_per_guest": {"r²SCAN": -1.01, "PBEsol": -0.81, "RPBE": -0.88}, "at_this_coverage": {"r²SCAN": {"J_m2": -0.23, "percent_of_the_clean_work": -8.0}}, "agreement": "The methods agree on the sign. In r²SCAN, PBEsol and RPBE it lowers the work of this parting, which isn't the easiest. They span 0.20 eV, or 20% of the largest."}, "notes_on_the_results": {"doubts": ["A form that counts on the faces moves three or more of the host's atoms by over 0.6 Å in this narrow cell, so its energy may depend on the coverage. ", "So its faces are metastable, and the value of a guest that disturbs them is unsure by up to about 0.5 eV."]}}, "structure": {"about": "The lowest form at the boundary, relaxed in r²SCAN, in Å, from the guest outwards. The boundary is normal to z.", "cell": [[9.515, 0.0, 0.0], [3.6, 7.522, 0.0], [0.0, 0.0, 28.52]], "atoms": "As 0.00 0.00 0.00; Si 0.07 2.30 1.13; Ti 0.02 0.07 2.65; Ti 0.01 2.19 -1.53; Ti -2.25 -1.17 0.94; Si 2.46 1.11 -0.41; Si -2.55 1.09 -0.41; Ti 2.46 -1.16 0.93; Si 0.05 -2.35 1.80; Si 2.39 -1.34 -1.53; Ti -0.07 -2.24 -2.23; Si -2.47 -1.31 -1.53; Si -0.01 0.06 -3.27; Si 2.36 1.21 2.00; Si -2.40 1.20 1.99; Si 1.21 -3.11 -0.24; Si -2.23 1.13 -2.66; Si 2.48 1.13 -2.67; Ti -2.34 3.50 0.29; Ti 2.41 3.51 0.32; Si -2.33 -1.12 3.47; Si 2.43 -1.12 3.47; Ti -1.13 2.95 3.29; Si 1.23 1.80 4.12; Si -3.55 -3.11 -0.25; Ti 2.35 -1.10 -3.97; Ti -2.41 -1.10 -3.97; Si -4.78 -0.06 -0.08; Si -0.02 -2.22 4.28; Si -2.36 -3.46 2.51; Si 2.39 -3.48 2.48; Si -1.22 3.06 -3.73; Si -1.20 0.69 4.83; Si -2.32 -3.51 -2.85; Ti 1.15 1.87 -4.59; Si 2.45 -3.52 -2.82; Si 0.00 -2.21 -4.77; Si 4.81 2.25 1.11; Ti 4.74 2.20 -1.53; Ti 4.78 0.06 2.64; Si -4.72 -2.31 1.74; Si -1.19 0.69 -5.37; Si -3.53 1.79 4.11; Si 4.75 0.06 -3.17; Ti 3.63 2.95 3.29; Ti 1.21 -0.46 5.61; Ti -4.81 -2.28 -2.25; Si 3.53 3.06 -3.72; Si 3.57 0.69 4.82; Ti -3.60 1.86 -4.57; Si 1.12 -0.40 -6.11; Si 3.58 0.68 -5.35; Ti 2.38 -3.36 5.03; Ti -2.38 -3.36 5.04; Ti -3.55 -0.46 5.61; Si -1.14 3.00 5.83; Si -1.15 -1.60 6.41; Si -4.77 -2.22 4.25; Si 2.30 -3.31 -5.48; Si -2.45 -3.30 -5.49; Si 1.18 1.90 6.61; Si -4.76 -2.20 -4.78; Ti -1.21 3.05 -6.30; Si -3.64 -0.40 -6.11; Ti -1.23 -1.55 -6.91; Si 1.19 1.91 -7.12; Si 3.62 3.00 5.83; Ti -1.17 0.75 7.37; Si 3.61 -1.61 6.40; Si 1.16 -2.72 7.16; Si -3.58 1.90 6.60; Ti 3.55 3.05 -6.29; Ti 3.52 -1.56 -6.90; Si -1.26 0.80 -7.88; Si -3.56 1.91 -7.11; Si 1.17 -2.71 -7.67; Ti 3.58 0.75 7.37; Si 1.23 -0.41 8.16; Si -3.60 -2.72 7.16; Si 3.50 0.80 -7.86; Ti 1.14 -0.35 -8.66; Si -3.59 -2.71 -7.67; Si -3.53 -0.41 8.16; Ti -2.36 3.66 7.97; Ti 2.40 3.66 7.97; Si -1.23 -1.49 8.92; Si 0.04 2.50 8.78; Ti -3.61 -0.35 -8.66; Si 2.33 3.71 -8.44; Si -2.43 3.71 -8.44; Ti -0.03 2.55 -9.24; Si -1.21 -1.50 -9.45; Si 3.53 -1.49 8.92; Si 2.35 1.39 9.49; Si -2.41 1.39 9.50; Ti 1.20 -2.68 9.69; Si 3.55 -1.50 -9.45; Ti 0.00 0.29 10.30; Si 4.80 2.50 8.78; Si 2.37 1.41 -10.02; Si -2.39 1.41 -10.02; Si 1.12 -2.61 -10.16; Ti -3.56 -2.67 9.69; Ti 4.73 2.55 -9.24; Si -0.08 0.31 -10.79; Si -3.63 -2.61 -10.16; Ti 4.76 0.29 10.30; Si 2.35 -0.87 11.09; Si -2.41 -0.87 11.09; Si -2.34 3.66 10.54; Si 2.41 3.66 10.54; Si -0.16 -1.94 11.59; Si -0.11 2.70 11.44; Si 4.68 0.31 -10.79; Ti 2.33 3.76 -10.98; Ti -2.43 3.76 -10.98; Ti 2.33 -0.87 -11.62; Ti -2.42 -0.87 -11.62; Si -0.03 2.67 -11.78; Ti -2.36 1.46 12.03; Ti 2.40 1.46 12.03; Si -0.01 -2.00 -12.27; Si 4.65 2.70 11.44; Si -4.92 -1.94 11.59; Si -0.02 0.51 12.73; Si 2.32 1.49 -12.53; Si -2.44 1.49 -12.53; Si 4.72 2.67 -11.78; Ti 2.35 -3.01 12.73; Ti -2.41 -3.01 12.73; Si -4.77 -2.00 -12.27; Ti -0.11 0.36 -13.33; Si 4.74 0.51 12.73; Si 2.30 -3.06 -13.16; Si -2.46 -3.06 -13.16; Si 0.04 -1.89 13.85; Ti 4.64 0.36 -13.33; Si 1.13 2.31 14.03; Ti -1.22 3.21 -13.96; Si 2.37 -0.81 14.22; Si -2.39 -0.81 14.22; Si -3.63 2.31 14.03; Si -4.71 -1.89 13.85; Ti 3.53 3.21 -13.96"}, "run_times": ["relaxations with the learned potential PET-MAD, which propose the guest's sites, 3 runs (96 to 144 atoms): 41 to 240 s each on 16 vCPUs (AMD EPYC).", "r²SCAN relaxation, 19 runs (96 to 144 atoms): 55 to 550 s each on 8 vCPUs (AMD EPYC, Intel Xeon).", "r²SCAN single point, with a search for lower electronic states, in the DFT code, 2 runs (96 atoms): 269 to 425 s each on 8 vCPUs (AMD EPYC).", "PBEsol stresses of the perfect crystal, for its lattice, in the DFT code (6 atoms): 76 s on 16 vCPUs (AMD EPYC).", "PBEsol single point, with a search for lower electronic states, in the DFT code, 2 runs (96 atoms): 134 to 212 s each on 8 vCPUs (AMD EPYC).", "RPBE stresses of the perfect crystal, for its lattice, in the DFT code (6 atoms): 59 s on 16 vCPUs (AMD EPYC).", "RPBE single point, with a search for lower electronic states, in the DFT code, 2 runs (96 atoms): 117 to 183 s each on 8 vCPUs (AMD EPYC).", "r²SCAN single point, with a search for lower electronic states, in the DFT code, 2 runs (144 atoms): 30 to 56 s each on one H200.", "r²SCAN single point, with a search for lower electronic states, in the DFT code, 9 runs (144 atoms): 313 to 881 s each on 16 vCPUs (AMD EPYC, Intel Xeon).", "PBEsol single point, with a search for lower electronic states, in the DFT code, 2 runs (144 atoms): 16 to 18 s each on one H200.", "RPBE single point, with a search for lower electronic states, in the DFT code, 2 runs (144 atoms): 16 s each on one H200.", "PBEsol single point, with a search for lower electronic states, in the DFT code, 3 runs (144 atoms): 255 to 472 s each on 16 vCPUs (AMD EPYC, Intel Xeon).", "RPBE single point, with a search for lower electronic states, in the DFT code, 3 runs (144 atoms): 257 to 1,051 s each on 16 vCPUs (AMD EPYC, Intel Xeon)."]}